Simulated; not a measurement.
{"formula": "CaLa2Y2", "space_group": "R-3m", "property": "magnetic ground state among collinear orders", "method": {"name": "r²SCAN", "program": "dft", "known_error": "On metals with no moment on V to Ni or in an f shell in our tests, it told rightly whether a magnet has a net moment or is an antiferromagnet in 4 of 7, gave moments to 7 of 18 that have no magnetic order, and made weak magnets' moments several times too large. Its competing phases and elements may have used any of our builds. Put on one zero, their energies agreed within 0.13 meV per atom in nine of ten, but about one magnetic run in fifty ended in another state."}, "notes": ["The moments are spins alone, and a site's is that within a sphere whose radius is about 0.4 of its atom's shortest bond.", "r²SCAN can give a metal moments that are too large, or that the real one lacks, and can choose the wrong order."], "caution": "Some of these results are doubtful; see the notes after them.", "values": {"magnetic_order": "antiferromagnetic", "kind_of_order_is_decided_in_this_method": true, "net_moment_μB_per_formula_unit": 0.0, "site_moments_μB": {"La": [0.06, -0.06]}, "list_of_orders": [{"order": "the ground state's order (spins opposed in none of the La–La pairs at 3.72 Å, all at 6.98 Å and all at 8.82 Å)", "energy_meV_per_magnetic_atom": -30}, {"order": "spins opposed in 2/3 of the La–La pairs at 3.72 Å, 1/3 at 6.98 Å and none at 8.82 Å", "energy_meV_per_magnetic_atom": -26}, {"order": "another order (0.2 μB on Ca)", "energy_meV_per_magnetic_atom": -22}, {"order": "spins opposed in none of the La–La pairs at 3.72 Å, all at 6.98 Å and none at 8.82 Å", "energy_meV_per_magnetic_atom": -16.0}, {"order": "parallel spins (0.2 μB on La)", "energy_meV_per_magnetic_atom": 0}]}, "structure": {"cell": {"a": 3.732, "c": 46.362}, "sites": [["Ca", "3a", 0, 0, 0], ["La", "6c", 0, 0, 0.4041], ["Y", "6c", 0, 0, 0.1984]], "relaxed_in": "r²SCAN", "starting_structure": "a calculated one from the Alexandria database"}, "ground_state": {"method": "r²SCAN", "program": "dft", "energy_above_hull_meV_per_atom": 27}, "notes_on_the_results": {"notes": ["By their coarse meshes of k-points, the list's energies can be several meV off.", "Spins are parallel out to 6.46 Å, and opposed in all of the La–La pairs at 6.90 Å and in none at 7.46 Å. The spins form alternating (001) layers, 6.6 to 8.9 Å apart.", "This is the lowest state found from nine collinear starts. The list's distances and energies, per La, are from rougher runs with fewer k-points, on the structure relaxed from parallel spins. With the two compared states relaxed and with the full k-points, this state lies 33 meV per La below parallel spins. The list leaves out the state without moments, which lies at +37."]}}